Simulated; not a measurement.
{"formula": "Cd6FeO8", "space_group": "I4/mmm", "property": "Bader charges", "method": {"name": "r²SCAN+U (U = 2.5 eV on Fe), with Bader's analysis of the density", "program": "our DFT code", "known_error": "In our tests on over 100 crystals, our DFT code's and VASP's mean charges of an element differed by 0.01 e in the median, and by about 0.3 e at most, in perchlorates, where our DFT code's match a calculation with all the electrons."}, "notes": ["Sites are numbered by element in the order of the structure's list, and are given only where an element's atoms differ by 0.05 e or more.", "A Bader charge is not an oxidation state: in a salt it's usually smaller, and in an alloy it also counts how the atoms share the space.", "Our own script averages the atoms' charges, and gives any maximum of the density on a bond between two like atoms of a non-metal or metalloid to those atoms.", "The remaining notes are on the crystal's structure and ground state.", "In our tests on oxides, the gap in r²SCAN with a U missed measured ones by 0.5 eV on average, and was about as often too wide as too narrow.", "r²SCAN+U can choose the wrong magnetic order, or give one to a crystal that really has none.", "With a U, an order of the d orbitals can distort a crystal far more than it really does."], "structure": {"cell": {"a": 6.512, "c": 9.435}, "sites": [["Cd", "4c", 0, 0.5, 0], ["Cd", "8f", 0.25, 0.25, 0.25], ["Fe", "2a", 0, 0, 0], ["O", "4d", 0, 0.5, 0.25], ["O", "4e", 0, 0, 0.2268], ["O", "8h", 0.2071, 0.2071, 0]], "relaxed_in": "r²SCAN+U (U = 2.5 eV on Fe)", "starting_structure": "a calculated one, made by putting other elements into a structure from the Materials Project or the Crystallography Open Database and relaxing it with the learned potential PET-OMat"}, "values": {"mean_charges_e": {"Cd": 1.28, "Fe": 1.94, "O": -1.2}, "charges_of_unlike_sites_e": {"O1": -1.25, "O2": -1.24, "O3": -1.16}, "mean_basin_volumes_Å3": {"Cd": 14.5, "Fe": 7.0, "O": 13.1}}, "ground_state": {"method": "r²SCAN+U", "program": "our DFT code", "energy_above_hull_meV_per_atom": 47, "magnetic_order": "ferromagnetic"}, "notes_on_the_results": {"notes": ["The remaining notes are on the crystal's structure and ground state.", "The crystal's relaxation began in space group Fm-3m with 15 atoms in the primitive cell, and didn't keep that symmetry."]}, "run_times": {"this_property": ["Our DFT code, r²SCAN+U single point with Bader charges (15 atoms, 200 k-points, spin-polarised): 76 s on 4 vCPUs (Intel Xeon)."]}}